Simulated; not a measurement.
{"material": "amorphous As₁₁Se₈₉", "family": "infrared chalcogenide glasses", "design": {"base": "Se", "second": "As", "second_percent": 11, "third": null, "third_percent": 0, "fourth": null, "fourth_percent": 0}, "nominal_atomic_percent": {"As": 11.0, "Se": 89.0}, "method": "One cell of this glass, which learned potentials quenched from the melt and DFT then relaxed. One cell's values scatter about the glass's. The melts were cooled under a load, which was chosen to bring six trial glasses near their measured densities. So fast a quench leaves more disorder than a real glass has, and the composition may really crystallise or unmix. VASP then calculated the cells in r²SCAN+rVV10 at one k-point, without spin. A cell counts as relaxed if no force is over 0.15 eV/Å. A learned potential proposes how the ions follow a strain or a field, and directions in which it slides are pinned. That can leave one cell's modulus a fifth too high. The moduli are Voigt's averages, an upper bound. Neighbours are counted within 0.4 Å of the sum of their covalent radii but not across four-membered rings, and their means are over the atoms. The mean bond length averages each kind of bond's median. The formation energy is from the elements' crystals and molecules, whose runs had their own cutoff and k-meshes, with no correction. The electrons' responses are plain r²SCAN's. The spectrum is of independent electrons on a finer mesh, with the empty bands raised by HSE06's shift. Tauc's line is fitted where α is 100,000 to 400,000 per cm. The index is at 1550 nm, from that spectrum alone. The index leaves out the defects' absorption, below the Tauc gap or under 0.25 eV in r²SCAN. A nearly gapless cell's index can be a fifth from the others'.", "check_against_measurements": {"summary": "Against measurements on chalcogenide films and glasses, this method's mean error, and its root-mean-square error in a change, were: density 3% low and 4% (32 cases, and 1 with no value); Young's modulus 14% low and 20% (32 cases); index 7% high and 11% (18 cases); dielectric constant κ 4% high and 24% (8 cases, and 2 with no value); Tauc gap 22% low and 29% (27 cases). Over amorphous materials of all sorts, they were 1% high and 2% for 50 bond lengths, and 1% high and 13% for 53 coordination numbers. Between like materials the Tauc gap did no better than predicting no change. There were too few cases to judge dielectric constant κ. No formation energy or thermal conductivity was compared.", "properties": {"density": {"bar": "met", "least_change_taken_as_resolved": "10%"}, "Young's modulus": {"bar": "missed, with an error in a change of 20%, against a bar of 13% and 44% for predicting no change", "least_change_taken_as_resolved": "22%"}, "refractive index": {"bar": "missed, with an error in a change of 11%, against a bar of 3.5% and 22% for predicting no change", "least_change_taken_as_resolved": "13%"}, "mean bond length": {"bar": "missed, with an error in a change of 2.7% among films, against a bar of 2% and 22% for predicting no change", "least_change_taken_as_resolved": "4%"}, "mean coordination number": {"bar": "missed, with an error in a change of 13% (15% among films), against a bar of 10% and 69% for predicting no change", "least_change_taken_as_resolved": "17%"}}, "failed": {"Tauc gap, between like materials": "an error in a change of 29%, against a bar of 9% and 24% for predicting no change"}}, "atoms_in_the_cell": {"As": 10, "Se": 87}, "density_g_per_cm3": 4.164, "mean_coordination": 2.103, "mean_bond_length_angstrom": 2.371, "formation_energy_ev_per_atom": 0.068, "refractive_index": 2.708, "tauc_gap_ev": 1.384, "hse06_gap_between_levels_at_gamma_ev": 0.391, "failures": ["It gave no response to a field. Its gap in r²SCAN is under 0.25 eV, which is too narrow for a finite field.", "It gave no elastic constants. The learned potential, which proposes the ions' moves, kept sliding into other minima."], "structure_from_the_learned_potential": {"cubic_cell_side_angstrom": 14.36, "positions_angstrom": {"As": [[2.631, 11.812, 5.113], [6.933, 0.952, 3.351], [13.798, 4.966, 5.362], [4.679, 5.223, 4.836], [13.152, 12.455, 6.623], [3.695, 8.391, 3.448], [12.221, 13.725, 3.18], [7.799, 8.794, 9.44], [2.001, 14.163, 7.6], [5.394, 0.844, 6.716]], "Se": [[3.13, 4.664, 10.796], [13.576, 2.546, 5.224], [8.906, 7.193, 1.174], [13.065, 11.099, 8.64], [7.525, 14.086, 7.047], [14.112, 1.466, 1.016], [1.959, 4.354, 4.06], [2.23, 3.238, 12.355], [1.525, 10.08, 6.352], [7.181, 2.122, 9.84], [4.326, 10.228, 12.29], [12.702, 8.897, 7.875], [5.951, 3.609, 0.696], [9.89, 14.055, 2.657], [6.427, 6.881, 8.905], [8.703, 13.849, 12.298], [0.285, 9.12, 1.819], [7.532, 11.085, 6.367], [7.813, 14.272, 9.406], [0.602, 9.176, 11.429], [2.289, 4.12, 1.773], [8.04, 11.632, 12.385], [5.249, 14.073, 4.56], [12.474, 3.071, 9.58], [11.101, 0.855, 7.301], [4.258, 13.726, 8.251], [11.682, 11.39, 3.226], [0.166, 5.188, 12.189], [10.827, 13.05, 6.441], [2.246, 12.675, 11.503], [2.482, 3.526, 7.385], [3.735, 10.763, 0.193], [0.318, 7.358, 0.222], [4.574, 6.328, 11.913], [6.518, 5.599, 10.851], [0.007, 13.075, 11.9], [4.118, 1.655, 11.935], [11.706, 7.563, 11.868], [9.436, 6.832, 11.822], [8.878, 3.495, 9.052], [13.184, 13.697, 0.952], [1.007, 12.017, 3.331], [9.191, 7.707, 7.763], [12.889, 4.658, 13.725], [1.037, 1.207, 9.338], [1.935, 8.385, 13.178], [11.448, 7.292, 3.772], [2.389, 13.398, 2.003], [11.966, 5.572, 6.948], [3.254, 8.548, 9.088], [8.38, 10.5, 2.984], [10.673, 9.183, 6.712], [9.188, 5.642, 13.818], [2.609, 10.654, 8.392], [4.67, 4.295, 7.109], [6.878, 9.948, 1.246], [7.525, 0.797, 13.895], [9.968, 1.96, 2.095], [11.141, 7.925, 1.576], [5.096, 2.178, 2.373], [7.866, 9.205, 4.852], [8.135, 4.362, 3.966], [7.032, 5.852, 5.349], [3.435, 14.115, 13.005], [9.676, 1.994, 14.132], [7.893, 2.326, 5.15], [12.304, 2.479, 13.326], [11.565, 11.154, 13.018], [13.027, 5.287, 9.006], [1.56, 1.087, 2.662], [6.284, 10.184, 8.078], [1.143, 7.693, 9.736], [6.106, 8.803, 12.513], [3.904, 7.366, 5.616], [11.386, 9.752, 11.156], [5.634, 11.928, 0.824], [9.47, 10.737, 14.03], [10.511, 3.2, 10.812], [4.394, 10.619, 4.068], [12.305, 5.076, 3.504], [2.396, 1.608, 6.01], [3.264, 6.093, 0.993], [11.241, 2.265, 5.448], [13.647, 14.146, 9.866], [1.286, 8.223, 3.735], [13.074, 10.639, 4.999], [5.57, 5.736, 1.576]]}}, "structure_relaxed_by_dft": {"cubic_cell_side_angstrom": 14.484, "positions_angstrom": {"As": [[2.698, 11.891, 5.064], [6.885, 1.102, 3.383], [13.943, 4.745, 5.305], [4.62, 5.343, 4.678], [13.269, 12.559, 7.182], [3.254, 8.352, 3.3], [12.054, 13.934, 3.33], [7.783, 8.682, 9.222], [2.126, 14.17, 7.565], [5.502, 0.794, 6.745]], "Se": [[2.867, 4.563, 10.564], [13.633, 2.331, 5.245], [8.995, 7.54, 1.856], [13.081, 11.012, 9.088], [7.713, 14.471, 7.315], [13.946, 1.408, 1.083], [1.796, 4.598, 3.564], [2.818, 3.033, 12.246], [1.488, 10.244, 6.377], [7.559, 2.746, 9.818], [4.228, 10.079, 12.358], [12.849, 8.905, 8.101], [5.423, 3.111, 0.718], [9.759, 14.394, 2.721], [6.432, 6.752, 8.723], [9.296, 13.884, 12.523], [14.385, 9.583, 1.912], [7.661, 11.18, 6.467], [7.931, 0.447, 9.606], [0.513, 9.425, 11.502], [1.432, 4.478, 1.335], [8.793, 12.02, 13.844], [5.798, 13.93, 4.725], [12.913, 3.082, 9.847], [11.242, 0.968, 7.676], [4.404, 13.736, 8.202], [11.468, 11.661, 3.791], [0.198, 5.427, 12.832], [10.956, 13.198, 7.1], [2.572, 12.736, 11.35], [2.385, 3.427, 6.917], [3.667, 10.806, 0.076], [14.196, 7.836, 0.309], [4.314, 6.428, 11.618], [6.33, 5.622, 10.758], [0.431, 13.283, 12.04], [4.536, 1.551, 11.453], [11.148, 7.132, 11.917], [9.108, 6.348, 12.803], [9.415, 3.98, 9.106], [12.935, 13.74, 1.027], [0.856, 12.452, 3.536], [9.266, 7.74, 7.554], [12.967, 4.105, 13.538], [1.233, 1.19, 9.276], [1.523, 8.593, 13.474], [11.639, 7.269, 4.329], [2.147, 13.369, 1.737], [12.493, 5.545, 7.196], [3.235, 8.661, 9.167], [8.314, 10.946, 2.863], [10.877, 9.297, 6.852], [9.378, 5.636, 0.541], [2.581, 10.76, 8.423], [4.551, 4.285, 6.889], [6.948, 10.054, 1.147], [8.323, 1.26, 13.571], [10.079, 2.185, 2.275], [11.196, 8.293, 2.294], [4.762, 2.072, 2.718], [8.206, 9.577, 4.765], [8.004, 4.495, 3.794], [6.879, 6.117, 5.053], [4.02, 14.12, 12.628], [10.222, 2.317, 14.398], [7.85, 2.537, 5.131], [13.761, 1.918, 13.212], [12.141, 10.776, 12.956], [13.833, 5.121, 9.05], [1.866, 1.153, 1.904], [6.235, 10.041, 7.867], [1.136, 7.832, 9.936], [5.813, 8.458, 12.704], [3.581, 7.38, 5.481], [10.816, 9.434, 11.595], [5.639, 11.952, 0.58], [10.81, 11.286, 0.366], [10.961, 3.806, 10.919], [4.152, 10.567, 3.72], [12.244, 5.049, 3.657], [2.463, 1.333, 5.799], [2.998, 5.768, 0.106], [11.316, 2.176, 5.674], [14.017, 14.279, 10.03], [0.87, 8.45, 3.72], [13.234, 11.034, 5.253], [5.115, 5.396, 1.091]]}}, "run_times": ["melt and quench on a learned NEP in LAMMPS, and an anneal on PET-MAD-S 1.6, 6 runs (97 to 104 atoms): 921 to 1,089 s each on 4 vCPUs (AMD EPYC).", "r²SCAN+rVV10 relaxation in VASP, 6 runs (97 to 104 atoms): 697 to 2,549 s each on 16 vCPUs (AMD EPYC).", "r²SCAN response to a field in VASP, with no result, 2 runs: 76 to 107 s each on 16 vCPUs (AMD EPYC, Intel Xeon).", "r²SCAN+rVV10 elastic constants in VASP, 3 runs (97 to 104 atoms): 1,055 to 1,235 s each on 16 vCPUs (AMD EPYC, Intel Xeon).", "HSE06 levels in VASP, 4 runs (97 to 104 atoms): 191 to 1,190 s each on 16 vCPUs (AMD EPYC, Intel Xeon).", "r²SCAN optical spectrum in VASP, 4 runs (97 to 104 atoms): 484 to 538 s each on 16 vCPUs (AMD EPYC, Intel Xeon).", "r²SCAN response to a field in VASP, 2 runs (98 to 103 atoms): 2,765 to 3,218 s each on 16 vCPUs (AMD EPYC, Intel Xeon).", "r²SCAN+rVV10 force constants in VASP, with no result: 251 s on 16 vCPUs (AMD EPYC).", "r²SCAN+rVV10 elastic constants in VASP, with no result, 3 runs: 222 to 980 s each on 16 vCPUs (AMD EPYC, Intel Xeon).", "r²SCAN+rVV10 force constants in VASP (103 atoms): 735 s on 16 vCPUs (AMD EPYC)."]}